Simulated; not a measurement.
{"formula": "C13H18N2O6", "space_group": "P-1", "property": "electric field gradients and quadrupole couplings", "method": {"name": "r²SCAN+rVV10", "program": "dft", "known_error": "In our tests on 74 crystals, 83 quadrupole couplings of various elements lay typically 10% from the measured ones, and within 25% four times in five, though small ones can be far off."}, "notes": ["The gradients are for atoms at rest. Vzz is the tensor's principal value of largest size. A coupling is the size of eQVzz/h, for the isotope's tabulated quadrupole moment Q (Stone, IAEA, INDC(NDS)-0833, 2021). A site's number counts its element's sites in the structure's order.", "Our tests had no ²H, and no ¹⁴N in a molecule. Where water or a CH₃, NH₃ or NH₄ group turns, a measured coupling is an average, and can be far smaller.", "The remaining notes are on the crystal's structure and ground state.", "In a crystal of molecules, the gap in r²SCAN+rVV10 was typically 35 to 45% narrower than by G₀W₀ in our tests."], "caution": "Some of these results are doubtful; see the notes after them.", "structure": {"cell": {"a": 6.295, "b": 6.484, "c": 16.368, "alpha": 96.99, "beta": 98.12, "gamma": 91.09}, "sites": [["C", "2i", 0.0275, 0.4955, 0.1614], ["C", "2i", 0.0381, 0.1929, 0.9029], ["C", "2i", 0.135, 0.6521, 0.1185], ["C", "2i", 0.1644, 0.3242, 0.6321], ["C", "2i", 0.197, 0.5032, 0.5969], ["C", "2i", 0.25, 0.3055, 0.8953], ["C", "2i", 0.3413, 0.2203, 0.6678], ["C", "2i", 0.3368, 0.6166, 0.8265], ["C", "2i", 0.4053, 0.5822, 0.596], ["C", "2i", 0.4087, 0.7736, 0.9033], ["C", "2i", 0.4197, 0.5234, 0.369], ["C", "2i", 0.4438, 0.7679, 0.5572], ["C", "2i", 0.4502, 0.702, 0.3335], ["H", "2i", 0.0034, 0.262, 0.632], ["H", "2i", 0.0144, 0.0524, 0.8583], ["H", "2i", 0.0378, 0.1479, 0.9647], ["H", "2i", 0.0611, 0.5841, 0.5695], ["H", "2i", 0.0866, 0.182, 0.2644], ["H", "2i", 0.1646, 0.0023, 0.6978], ["H", "2i", 0.1756, 0.1151, 0.3514], ["H", "2i", 0.1879, 0.5696, 0.0629], ["H", "2i", 0.2781, 0.7228, 0.1582], ["H", "2i", 0.2632, 0.702, 0.7768], ["H", "2i", 0.2584, 0.465, 0.3708], ["H", "2i", 0.3342, 0.3774, 0.9556], ["H", "2i", 0.3168, 0.9702, 0.4925], ["H", "2i", 0.3026, 0.1827, 0.1359], ["H", "2i", 0.3601, 0.2038, 0.8653], ["H", "2i", 0.3159, 0.7865, 0.3069], ["H", "2i", 0.3506, 0.0157, 0.0463], ["H", "2i", 0.4738, 0.5388, 0.8042], ["O", "2i", 0.0765, 0.0725, 0.3003], ["O", "2i", 0.1176, 0.3527, 0.195], ["O", "2i", 0.2724, 0.8479, 0.5196], ["O", "2i", 0.2906, 0.8083, 0.9574], ["O", "2i", 0.3198, 0.0481, 0.7035], ["O", "2i", 0.3725, 0.1556, 0.4417], ["N", "2i", 0.1827, 0.4677, 0.8436], ["N", "2i", 0.4014, 0.1299, 0.0945]], "relaxed_in": "r²SCAN+rVV10", "starting_structure": "a measured one from the Crystallography Open Database"}, "values": {"sites": {"C1": {"Vzz_1e21_V_per_m2": 3.72, "asymmetry": 0.51}, "C2": {"Vzz_1e21_V_per_m2": 1.2, "asymmetry": 0.88}, "C3": {"Vzz_1e21_V_per_m2": 0.67, "asymmetry": 0.52}, "C4": {"Vzz_1e21_V_per_m2": 1.96, "asymmetry": 0.31}, "C5": {"Vzz_1e21_V_per_m2": 3.42, "asymmetry": 0.1}, "C6": {"Vzz_1e21_V_per_m2": 3.13, "asymmetry": 0.21}, "C7": {"Vzz_1e21_V_per_m2": -3.7, "asymmetry": 0.4}, "C8": {"Vzz_1e21_V_per_m2": 2.77, "asymmetry": 0.43}, "C9": {"Vzz_1e21_V_per_m2": -1.33, "asymmetry": 0.89}, "C10": {"Vzz_1e21_V_per_m2": 3.8, "asymmetry": 0.29}, "C11": {"Vzz_1e21_V_per_m2": 3.39, "asymmetry": 0.11}, "C12": {"Vzz_1e21_V_per_m2": 3.69, "asymmetry": 0.88}, "C13": {"Vzz_1e21_V_per_m2": 2.09, "asymmetry": 0.28}, "H1": {"Vzz_1e21_V_per_m2": 2.9, "asymmetry": 0.08, "isotope": "2H", "quadrupole_coupling_size_MHz": 0.2, "highest_NQR_line_MHz": 0.154}, "H2": {"Vzz_1e21_V_per_m2": 2.78, "asymmetry": 0.04, "isotope": "2H", "quadrupole_coupling_size_MHz": 0.192, "highest_NQR_line_MHz": 0.146}, "H3": {"Vzz_1e21_V_per_m2": 2.81, "asymmetry": 0.02, "isotope": "2H", "quadrupole_coupling_size_MHz": 0.194, "highest_NQR_line_MHz": 0.147}, "H4": {"Vzz_1e21_V_per_m2": 2.84, "asymmetry": 0.05, "isotope": "2H", "quadrupole_coupling_size_MHz": 0.196, "highest_NQR_line_MHz": 0.15}, "H5": {"Vzz_1e21_V_per_m2": 3.37, "asymmetry": 0.13, "isotope": "2H", "quadrupole_coupling_size_MHz": 0.233, "highest_NQR_line_MHz": 0.182}, "H6": {"Vzz_1e21_V_per_m2": 2.45, "asymmetry": 0.2, "isotope": "2H", "quadrupole_coupling_size_MHz": 0.17, "highest_NQR_line_MHz": 0.135}, "H7": {"Vzz_1e21_V_per_m2": 3.55, "asymmetry": 0.13, "isotope": "2H", "quadrupole_coupling_size_MHz": 0.245, "highest_NQR_line_MHz": 0.192}, "H8": {"Vzz_1e21_V_per_m2": 2.74, "asymmetry": 0.01, "isotope": "2H", "quadrupole_coupling_size_MHz": 0.189, "highest_NQR_line_MHz": 0.143}, "H9": {"Vzz_1e21_V_per_m2": 2.78, "asymmetry": 0.02, "isotope": "2H", "quadrupole_coupling_size_MHz": 0.192, "highest_NQR_line_MHz": 0.145}, "H10": {"Vzz_1e21_V_per_m2": 2.7, "asymmetry": 0.06, "isotope": "2H", "quadrupole_coupling_size_MHz": 0.186, "highest_NQR_line_MHz": 0.143}, "H11": {"Vzz_1e21_V_per_m2": 2.9, "asymmetry": 0.05, "isotope": "2H", "quadrupole_coupling_size_MHz": 0.201, "highest_NQR_line_MHz": 0.153}, "H12": {"Vzz_1e21_V_per_m2": 2.66, "asymmetry": 0.05, "isotope": "2H", "quadrupole_coupling_size_MHz": 0.184, "highest_NQR_line_MHz": 0.14}, "H13": {"Vzz_1e21_V_per_m2": 2.42, "asymmetry": 0.17, "isotope": "2H", "quadrupole_coupling_size_MHz": 0.167, "highest_NQR_line_MHz": 0.132}, "H14": {"Vzz_1e21_V_per_m2": 3.24, "asymmetry": 0.18, "isotope": "2H", "quadrupole_coupling_size_MHz": 0.224, "highest_NQR_line_MHz": 0.178}, "H15": {"Vzz_1e21_V_per_m2": 2.69, "asymmetry": 0.05, "isotope": "2H", "quadrupole_coupling_size_MHz": 0.186, "highest_NQR_line_MHz": 0.142}, "H16": {"Vzz_1e21_V_per_m2": 2.8, "asymmetry": 0.07, "isotope": "2H", "quadrupole_coupling_size_MHz": 0.193, "highest_NQR_line_MHz": 0.148}, "H17": {"Vzz_1e21_V_per_m2": 2.91, "asymmetry": 0.18, "isotope": "2H", "quadrupole_coupling_size_MHz": 0.201, "highest_NQR_line_MHz": 0.16}, "H18": {"Vzz_1e21_V_per_m2": 2.66, "asymmetry": 0.08, "isotope": "2H", "quadrupole_coupling_size_MHz": 0.184, "highest_NQR_line_MHz": 0.141}, "O1": {"Vzz_1e21_V_per_m2": -13.1, "asymmetry": 0.79, "isotope": "17O", "quadrupole_coupling_size_MHz": 8.13, "highest_NQR_line_MHz": 2.23}, "O2": {"Vzz_1e21_V_per_m2": -13.1, "asymmetry": 0.62, "isotope": "17O", "quadrupole_coupling_size_MHz": 8.08, "highest_NQR_line_MHz": 2.28}, "O3": {"Vzz_1e21_V_per_m2": 12.7, "asymmetry": 0.21, "isotope": "17O", "quadrupole_coupling_size_MHz": 7.84, "highest_NQR_line_MHz": 2.33}, "O4": {"Vzz_1e21_V_per_m2": -13.6, "asymmetry": 0.41, "isotope": "17O", "quadrupole_coupling_size_MHz": 8.39, "highest_NQR_line_MHz": 2.44}, "O5": {"Vzz_1e21_V_per_m2": 14.0, "asymmetry": 0.45, "isotope": "17O", "quadrupole_coupling_size_MHz": 8.67, "highest_NQR_line_MHz": 2.51}, "O6": {"Vzz_1e21_V_per_m2": -12.2, "asymmetry": 0.64, "isotope": "17O", "quadrupole_coupling_size_MHz": 7.54, "highest_NQR_line_MHz": 2.12}, "N1": {"Vzz_1e21_V_per_m2": -7.98, "asymmetry": 0.13, "Vzz_axis": "at 81° to its shortest bond (to C)", "isotope": "14N", "quadrupole_coupling_size_MHz": 3.94, "highest_NQR_line_MHz": 3.08}, "N2": {"Vzz_1e21_V_per_m2": -5.92, "asymmetry": 0.34, "Vzz_axis": "at 88° to the line to its nearest atom, an H", "isotope": "14N", "quadrupole_coupling_size_MHz": 2.93, "highest_NQR_line_MHz": 2.44}}}, "ground_state": {"method": "r²SCAN+rVV10", "program": "dft", "energy_above_hull_meV_per_atom": 129, "magnetic_order": "none"}, "notes_on_the_results": {"notes": ["By Löwdin's projections, N1's p orbital along the axis of Vzz holds 1.56 electrons, and the two across it 1.18 each on average; N2's p orbital along the axis of Vzz holds 1.63 electrons, and the two across it 1.30 each on average. These counts move charge from anions to cations, so they compare only between sites with like neighbours, and to about 0.03 electron. In our tests such counts followed large changes of a gradient, but not always those of about 10%.", "Where the asymmetry is near 1, Vzz's sign and axis say little.", "The remaining notes are on the crystal's structure and ground state.", "Its volume ends 6% smaller than in the measured structure from which it began. The calculation leaves out thermal and zero-point expansion."]}, "run_times": {"this_property": ["r²SCAN+rVV10 single point with electric field gradients (78 atoms, 60 k-points): 47 s on 16 vCPUs (Intel Xeon).", "r²SCAN+rVV10 single point (78 atoms, 60 k-points): 85 s on 16 vCPUs (Intel Xeon).", "Together these used 35 vCPU-minutes."]}}